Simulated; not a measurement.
{"formula": "RbDyS2", "space_group": "R-3m", "property": "point defect", "of": {"defect": "interstitial Rb"}, "method": {"name": "DD-RSH-CAM supercell at one k-point, with the atoms held where r²SCAN+rVV10 left them after a search in PBEsol, and corrected for its size", "program": "VASP 6.6.1, with our DFT code for the band gap and the permittivities, and pydefect 0.10.1 for the correction"}, "notes": ["Charges from +1 to −1 were calculated, in a supercell of 48 atoms whose images lie 11.3 Å apart. There, at one mean-value k-point, away from Γ, VASP relaxed six defect structures with PBEsol, and then, with r²SCAN+rVV10, the best at each charge that the defect held. A relaxation stops, often at its first step in the second functional, once it is predicted to gain under 4 meV more in the first or 8 meV in the second, and that gain is counted. One that runs out of steps may have up to 50 meV left. The size correction (after Kumagai and Oba) uses a static permittivity of 7.3 to 13.0 by axis.", "VASP then ran DD-RSH-CAM on two of the defect's structures and on the perfect cell, with the atoms held. Those are the states that were stable in r²SCAN or might become so, and the hybrid hasn't tested any other charge. The valence-band top is the perfect cell's highest level, moved by r²SCAN's step from its k-point to the true top, and the gap of 3.9 eV is DD-RSH-CAM's by our DFT code. The 4f electrons of Dy are held in the core, so any band edge, level or trapping that they would bring is left out. DD-RSH-CAM's share of exact exchange falls from 100% at short range to 22% at long range, which is the inverse of the crystal's electronic permittivity, and is half way between at 0.4 Å.", "Only its likeliest places were calculated, so a lower one may have been missed. Only the nearest neighbours are listed, so longer bonds may be left out.", "A shallow level's depth isn't the hybrid's own, since the model takes its mass and permittivity from the study in r²SCAN.", "The remaining notes are on the crystal's structure and ground state.", "Dy is calculated as trivalent, with its 4f electrons held in the core, so their moment and levels are left out. Its PAW file is pslibrary's, regenerated with an added f projector that was set by agreement with VASP.", "The gap in r²SCAN+rVV10 is usually too narrow, but the 4f levels that are left out, above all Pr's and Tb's, can really lie inside a wide gap, and make the real one narrower still."], "caution": "Some of these results are doubtful; see the notes after them.", "structure": {"cell": {"a": 4.036, "c": 22.828}, "sites": [["Rb", "3a", 0, 0, 0], ["Dy", "3b", 0, 0, 0.5], ["S", "6c", 0, 0, 0.2312]], "relaxed_in": "r²SCAN+rVV10", "starting_structure": "a measured one from the Crystallography Open Database"}, "values": {"host_band_gap_eV": 3.95, "stable_charges": [1, 0], "transition_levels": [{"charges": "+1/0", "above_valence_band_eV": 3.89, "below_conduction_band_eV": 0.06, "kind": "shallow donor"}]}, "ground_state": {"method": "r²SCAN+rVV10", "program": "our DFT code", "energy_above_hull_meV_per_atom": 0, "magnetic_order_without_4f_moments": "none"}, "notes_on_the_results": {"notes": ["As the Fermi level rises through the gap, the defect's charge goes from +1 to 0. (+1/0) is shallow: no deeper state of its electron was found, and a hydrogen-like model with a calculated band mass of 0.51 free-electron masses binds it by roughly 0.061 eV. No negative state was found to be stable in the gap.", "Counting from the valence-band top, the study from r²SCAN+rVV10's energies, in HSE06's gap of 3.2 eV, has (+1/0) shallow, about 0.061 eV from the conduction-band bottom by a hydrogen-like model.", "At a charge of +1, it has 4 S at 2.95 to 3.05 Å, 3 Rb at 3.00 to 3.03 Å and 1 Dy at 3.47 Å, and 3 Rb atoms have moved 0.6 to 0.7 Å away from it.", "In DD-RSH-CAM some of the charge is in a band at a charge of 0, so that state is left out.", "These further numbers aren't settled. A state at a charge of 0 isn't counted, since some of the charge is in a band. If it is counted, then by DD-RSH-CAM's own states, at +1 and 0, (+1/0) lies 0.28 eV below the conduction-band bottom. The energy of so spread an electron depends on the cell. At its one k-point, the perfect crystal's lowest empty level lies 0.23 eV above the conduction-band bottom, and the electron gains up to 0.36 eV by exchange with itself."], "on_the_method": {"known_error": "This sort of defect wasn't checked systematically, but donors' levels deeper than 0.1 eV were 0.4 eV from measured ones on average, and anion vacancies' 0.2 eV."}}, "run_times": {"this_property": ["Our DFT code, r²SCAN DFPT permittivity and Born charges with their ground state (4 atoms, 100 k-points, 240-point k-mesh for the field's response in a reduced basis, 1,400-point k-mesh for the sum of the electric susceptibility): 2.0 min on 4 vCPUs (AMD EPYC).", "Our DFT code, RPA@r²SCAN dielectric matrix at one q-point with its ground state (4 atoms, 4 k-points, 964 empty bands, 150 eV screening cutoff): 6 s on 16 vCPUs (AMD EPYC).", "Our DFT code, DD-RSH-CAM single point (4 atoms, 100 k-points): 14 s on 16 vCPUs (AMD EPYC).", "Our DFT code, r²SCAN single point, 2 runs (4 atoms): 5 s (100 k-points) and 6 s (432 k-points) on 4 vCPUs (AMD EPYC).", "Our DFT code, r²SCAN single point with band energies, 3 runs (4 atoms): from 5 s (100 k-points, bands at 8 k-points) to 6 s (196 k-points, bands at 4 k-points) on 4 vCPUs (AMD EPYC), summing to 17 s.", "Our DFT code, HSE06 single point (4 atoms, 100 k-points): 11 s on 16 vCPUs (AMD EPYC).", "Our DFT code, r²SCAN DFPT Γ-point phonons, permittivity and Born charges with their ground state (4 atoms, 100 k-points, 240-point k-mesh for the field's response in a reduced basis, 1,400-point k-mesh for the sum of the electric susceptibility): 2.7 min on 4 vCPUs (AMD EPYC).", "pydefect, finite-size charge corrections, 7 runs: 2 to 3 s each on 4 vCPUs (AMD EPYC), summing to 15 s.", "Its runs, timed or not, include those on the perfect crystal, and the semilocal search for the defect's structures."]}}